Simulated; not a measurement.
{"formula": "Cs3Nb2AsSe11", "space_group": "Cc", "property": "the gap and the moments in a hybrid functional", "method": {"name": "a hybrid functional, starting from the crystal as relaxed in r²SCAN+rVV10", "program": "dft", "settings": {"hybrid": "B3LYP"}, "run_in": "B3LYP", "as_run": ["The DFT code calculated the crystal as relaxed in r²SCAN+rVV10, with no atom moved, in B3LYP, which has 20% exact exchange at every range, with parameters fitted to molecules."], "in_general": "Bands and any moments are made self-consistent in the hybrid from the ground state's magnetic order, with atoms held and without spin–orbit coupling. The less a crystal screens, the more exact exchange it needs. In our tests against 125 nonmagnetic solids' measured gaps, HSE06 was mostly nearer where PBE0 gave under 5 eV, which averaged 0.5 too wide. PBE0 was nearer above. Beyond 6.5 eV both fell short. The DFT code gives the levels and the moments, and our own scripts find the band edges among them."}, "notes": ["The DFT code calculated the crystal as relaxed in r²SCAN+rVV10, with no atom moved, in B3LYP, which has 20% exact exchange at every range, with parameters fitted to molecules."], "values": {"band_gap_by_B3LYP_in_eV": 2.33}, "structure": {"cell": {"a": 15.275, "b": 13.748, "c": 10.223, "beta": 98.51}, "sites": [["Cs", "4a", 0, 0.0682, 0], ["Cs", "4a", 0.1064, 0.4217, 0.7595], ["Cs", "4a", 0.2501, 0.0761, 0.6695], ["Nb", "4a", 0.1967, 0.2325, 0.2742], ["Nb", "4a", 0.3784, 0.2998, 0.0877], ["As", "4a", 0.4628, 0.1658, 0.8279], ["Se", "4a", 0.0268, 0.1659, 0.6712], ["Se", "4a", 0.0874, 0.31, 0.0856], ["Se", "4a", 0.1132, 0.3379, 0.4324], ["Se", "4a", 0.1305, 0.0868, 0.3299], ["Se", "4a", 0.2024, 0.2122, 0.0195], ["Se", "4a", 0.2929, 0.4608, 0.029], ["Se", "4a", 0.3005, 0.4055, 0.2478], ["Se", "4a", 0.3229, 0.2586, 0.4736], ["Se", "4a", 0.3638, 0.1716, 0.2918], ["Se", "4a", 0.3907, 0.1115, 0.013], ["Se", "4a", 0.3954, 0.3221, 0.8352]], "relaxed_in": "r²SCAN+rVV10", "starting_structure": "a measured one from the Crystallography Open Database"}, "notes_on_the_results": {"notes": ["Band gap (B3LYP): 2.33 eV, indirect, from Γ to a point near k = (0.89, 0, −0.56). The least direct gap is 2.45 eV, at a point near k = (0.74, 0.11, −0.54). r²SCAN+rVV10's own gap is 1.41 eV, and its least direct gap is 1.52 eV. Here k is in the reciprocal axes of the conventional cell."]}, "run_times": {"this_calculation": ["B3LYP single point with band energies (34 atoms, 9 k-points, bands at 7 k-points): 4.1 min on 32 vCPUs (AMD EPYC)."]}}